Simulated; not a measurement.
{"title": "SnH₃* + H* → SnH₂* + H₂(g), at the two atoms of one dimer (Ge–SnH₃ and Ge–H) on otherwise H-covered Si(001)-2×1", "sort": "elimination from an adsorbed fragment", "process": "epitaxy on Si from the vapour, or its doping, pretreatment or contamination", "equation": "SnH₃* + H* → SnH₂* + H₂(g)", "surface": "H-covered Si(001)-2×1: rows of dimers, eight to a cell. Each dangling bond bears H, except at the reacting site. The site is the two atoms of one dimer (Ge and Ge), of which the first bears SnH₃ and the second H. In the equation, * marks a group on the surface.", "series": [{"series": "elimination from an adsorbed fragment, as the reaction changes (crystal: Si; face: (001)-2×1; cover of the other sites: H; site: the two atoms of one dimer; site's atoms: Ge and Ge)", "what_changes": "the reaction", "here": "SnH₃* + H* → SnH₂* + H₂(g), at the two atoms of one dimer (Ge–SnH₃ and Ge–H)"}, {"series": "elimination from an adsorbed fragment, as the site's atoms change (reaction: SnH₃* + H* → SnH₂* + H₂(g); crystal: Si; face: (001)-2×1; cover of the other sites: H; site: the two atoms of one dimer)", "what_changes": "the site's atoms", "here": "at the two atoms of one dimer (Ge–SnH₃ and Ge–H)"}, {"series": "elimination from an adsorbed fragment, as the face changes (reaction: SnH₃* + H* → SnH₂* + H₂(g); crystal: Si; cover of the other sites: H; site's atoms: Ge and Ge)", "what_changes": "the face", "here": "(001)-2×1, at the two atoms of one dimer (Ge–SnH₃ and Ge–H)"}, {"series": "elimination from an adsorbed fragment, as the site changes (reaction: SnH₃* + H* → SnH₂* + H₂(g); crystal: Si; face: (001)-2×1; cover of the other sites: H; site's atoms: Ge and Ge)", "what_changes": "the site", "here": "at the two atoms of one dimer (Ge–SnH₃ and Ge–H)"}], "method": {"slab": "The slab has 7 atomic layers, and was built at the bulk's r²SCAN+rVV10 lattice constants. Its lowest two layers are held, as is the underside's ending of H. The top's reconstruction and cover were chosen, and weren't tested against others. For this record DFT relaxed all but the 64 held atoms of the slab's 163 (SnGe₂Si₁₁₀H₅₀), in a periodic cell of 15.37 by 15.37 Å at 90° (2.36 nm²) that is 25 Å high. Any DFT that went into making the slab beforehand, as for its lattice constants, was done in our DFT code, another plane-wave PAW code.", "dft": "Plane-wave PAW DFT in VASP 6.6.1, with a cutoff of 500 eV, the single k-point (0.25, 0.25), Gaussian smearing of 0.02 eV and a dipole correction. Each gas is one molecule in a box, at the same cutoff. The PAW datasets are VASP's Ge_d, H_GW, Si and Sn_d, whose projectors are applied in real space on slabs. Structures were converged on r²SCAN+rVV10's own forces, to 0.03 eV/Å unless a doubt says otherwise, by our optimiser, in which a learned potential only chooses the next point. Each energy is then a single point from a fresh start, with its total moment held at a whole number. Where a closed shell on a slab had orbitals that polarise easily, or a narrow gap, a start with opposed moments was tried too, and a triplet if that won, if the gap was narrow or, in r²SCAN+rVV10, if one atom had filled and empty levels close together. A molecule with a small gap was tried at other total moments. Other methods began from r²SCAN+rVV10's moments, and on a slab kept an open shell's total. The lowest state is given, and that search can miss a lower one. The values in HSE06-D3(BJ), rev-vdW-DF2 and RPBE are such single points on r²SCAN+rVV10's structures, and not those methods' own minima or saddles. RPBE has no dispersion term, so can put a state that dispersion binds, as it does a large adsorbed molecule, far too high. Short launches in RPBE start each run, seed its spins, and print the charges of r²SCAN+rVV10's orbitals, which they then hold still. Their energies and forces, of which VASP can warn, aren't used.", "search": "Paths were searched with the potential PET-MAD (PET-MAD-S 1.6, learned from r²SCAN without spin), with D3(BJ) added. From 6 choices of reacting atoms it relaxed 95 poses with the bonds half made, tried to climb from 5 of them to saddles, and drove the bonds from 10 other starts, and found 5 paths, repeats included. The choices were of these sorts: the group's H leaves with the other site's H; the group's H leaves with the other site's H, and its Sn atom bonds to that site. One of the lowest paths was then tried in DFT. Each saddle has a negative curvature in DFT, and was followed down on both sides. A lower path, or another reaction altogether, may exist.", "clusters": "A value “on a cluster” is the slab's in HSE06-D3(BJ), plus the named method's less HSE06-D3(BJ)'s on H12Ge2Si2Sn, which is cut from each structure around the reacting atoms, with H on its 8 cut bonds. A gas is its own cluster. Those runs are PySCF's, all-electron and scalar-relativistic (X2C), with density fitting and no counterpoise correction. The functionals are in x2c-TZVPPall with added diffuse functions, and the VV10 and rVV10 terms are evaluated on densities that were converged without them. CCSD(T) is on restricted Hartree–Fock orbitals in x2c-TZVPPall, with a frozen core, and without the empty natural orbitals that MP2 and HSE06 hardly fill. MP2 adds those orbitals and the step to x2c-QZVPPall with diffuse functions, without extrapolating. Whatever the cluster leaves out, such as most of a molecule's binding by dispersion, stays the hybrid's. As a test of the cut, the change from r²SCAN+rVV10 to HSE06-D3(BJ) in the barrier differs by 0.02 eV between cluster and slab, or 1% of that value. In six other cases, ωB97M-V's values on a cluster lay a mean 0.07 eV (6%) from its values on the whole slab in our DFT code, mostly binding more, and 0.19 eV (25%) for one adsorption.", "zero_point_terms": "They are harmonic, from the vibrations of 9 atoms at and around the reacting bonds, with all the others held. Each is for r²SCAN+rVV10's own states, and needn't suit a method whose value is between others. DFT's are from central differences of 0.03 Å, which soften the turning of an X–H, so that a free H₂'s or HF's reads up to about 200i cm⁻¹. "}, "known_errors": ["This sort of step hasn't been checked against measurements. Where 17 of our saddles' energies from the gas were set against experiments, mostly for small molecules on silicon and metals, r²SCAN+rVV10 was off by 0.38 eV on average (70% of their mean size), and too low in 16. On the same structures the error was 0.30 eV (55%) in rev-vdW-DF2, 0.28 eV (51%) in RPBE. These checks, and any counts of repeated searches, are from calculations in our DFT code, another code. On our DFT code's structures for 81 cases, VASP's barriers and energies differed from that code's by a mean 0.016 eV in r²SCAN+rVV10 (1.4% of their mean size), by 0.009 eV or less in HSE06-D3(BJ) and RPBE (under 1%), and by 0.031 eV in rev-vdW-DF2 (3%). In the 38 quickest of 64 cases that were repeated whole, r²SCAN+rVV10's values differed by a median 0.013 eV (1%). But three of those searches ended with another path or site, and had values up to fourfold, or 1.5 eV, apart.", "In 94 random steps of this kind, a second search with two to four times the tries found a path more than 0.1 eV lower, or one with no barrier, in 6, where barriers averaged 1.0 eV. Six slower ones hadn't ended, and neither search can find a mechanism that wasn't among its routes.", "In our DFT code, a finer k-mesh moved barriers and reaction energies by under 0.01 eV on average (under 1%), and by 0.17 eV at most.", "Energies are electronic ones, extrapolated to no smearing, with no zero-point, thermal or entropy terms and no spin–orbit coupling. They hold for this slab and coverage, and the slab's size wasn't varied for this case."], "doubts": ["Some of these results are doubtful; see the notes after them."], "reacting_bonds": {"site_and_mechanism": "the group's H leaves with the other site's H", "bonds_to_form": ["H161–H159"], "bonds_to_break": ["Sn160–H161", "Ge12–H159"]}, "outcome": "One saddle was found on the path. The path's largest rise is from the surface before the step to the products apart.", "values": [{"quantity": "barrier", "definition": "The energy of the saddle less that of the surface before the step.", "eV": {"r²SCAN+rVV10": 1.72, "CCSD(T) on a cluster": 1.88, "HSE06-D3(BJ)": 1.7, "rev-vdW-DF2": 1.41, "RPBE": 1.44, "ωB97M-V on a cluster": 1.9}, "agreement": "The slab's 3 methods with dispersion span 0.31 eV, or 18% of r²SCAN+rVV10's value.", "zero_point_term_to_add_eV": {"r²SCAN+rVV10": -0.07}}, {"quantity": "reverse barrier", "definition": "The energy of the saddle less that of the path's end.", "eV": {"r²SCAN+rVV10": 0.05, "CCSD(T) on a cluster": 0.12, "HSE06-D3(BJ)": 0.05, "rev-vdW-DF2": 0.08, "RPBE": 0.05, "ωB97M-V on a cluster": 0.16}, "agreement": "The slab's 3 methods with dispersion span 0.03 eV.", "zero_point_term_to_add_eV": {"r²SCAN+rVV10": 0.01}}, {"quantity": "largest rise", "definition": "Each method's own largest rise from one state to a later one, between the reactants and the products, among the states that it calculated. In r²SCAN+rVV10 it's from the surface before the step to the products apart.", "eV": {"r²SCAN+rVV10": 1.77, "CCSD(T) on a cluster": 1.88, "HSE06-D3(BJ)": 1.78, "rev-vdW-DF2": 1.41, "RPBE": 1.44, "ωB97M-V on a cluster": 1.9}, "agreement": "The slab's 3 methods with dispersion span 0.37 eV, or 21% of r²SCAN+rVV10's value.", "zero_point_term_to_add_eV": {"r²SCAN+rVV10": -0.14}}, {"quantity": "reaction energy", "definition": "The energy of the products apart less that of the surface before the step. It's negative where the step releases energy. The surface after was relaxed from this path's end, and may not be in its lowest form.", "eV": {"r²SCAN+rVV10": 1.77, "CCSD(T) on a cluster": 1.86, "HSE06-D3(BJ)": 1.78, "rev-vdW-DF2": 1.39, "RPBE": 1.4, "ωB97M-V on a cluster": 1.89}, "agreement": "The slab's 3 methods with dispersion agree on the sign, and span 0.39 eV, or 22% of r²SCAN+rVV10's value. RPBE, without dispersion, has the same sign as r²SCAN+rVV10.", "zero_point_term_to_add_eV": {"r²SCAN+rVV10": -0.14}}, {"quantity": "reaction energy to the lowest product found", "definition": "The same equation's energy, to the lowest product of a separate search over sites and conformers, which a learned potential proposed and DFT relaxed. No path to that product was calculated. This case's series take this value. Its route or site, before it relaxed: the group's H leaves with the other site's H, and its Sn atom bonds to that site. In it Ge12 is bonded to Si24, Si28, Ge11 and Sn160; Sn160 is bonded to H162, H163, Ge11 and Ge12.", "eV": {"r²SCAN+rVV10": 0.84, "HSE06-D3(BJ)": 0.94, "rev-vdW-DF2": 0.73, "RPBE": 0.69}, "agreement": "The slab's 3 methods with dispersion agree on the sign, and span 0.21 eV, or 25% of r²SCAN+rVV10's value. RPBE, without dispersion, has the same sign as r²SCAN+rVV10."}, {"quantity": "reaction energy before anything leaves", "definition": "The energy of the path's end less that of the surface before the step.", "eV": {"r²SCAN+rVV10": 1.67, "CCSD(T) on a cluster": 1.76, "HSE06-D3(BJ)": 1.65, "rev-vdW-DF2": 1.33, "RPBE": 1.39, "ωB97M-V on a cluster": 1.74}, "agreement": "The slab's 3 methods with dispersion agree on the sign, and span 0.34 eV, or 20% of r²SCAN+rVV10's value. RPBE, without dispersion, has the same sign as r²SCAN+rVV10.", "zero_point_term_to_add_eV": {"r²SCAN+rVV10": -0.07}}, {"quantity": "desorption energy of what leaves", "definition": "The energy of the products apart less that of the path's end. It includes the surface's relaxation afterwards, and no barrier to it was searched for.", "eV": {"r²SCAN+rVV10": 0.1, "CCSD(T) on a cluster": 0.1, "HSE06-D3(BJ)": 0.13, "rev-vdW-DF2": 0.07, "RPBE": 0.01, "ωB97M-V on a cluster": 0.15}, "agreement": "The slab's 3 methods with dispersion agree on the sign, and span 0.06 eV.", "zero_point_term_to_add_eV": {"r²SCAN+rVV10": -0.07}}], "rate_constants": {"about": "log₁₀ of rates in s⁻¹ over one saddle at one site, by harmonic transition-state theory. Each takes its method's energies, and r²SCAN+rVV10's quantum vibrations of the atoms that the zero-point terms cover, with those under 50 cm⁻¹ raised to that. The spread is that of the methods with dispersion. It isn't the whole error, since tunnelling, other paths, anharmonic motion and the other atoms' entropy are left out. None is given where a barrier is too low for the theory, or from a molecule that the method binds by under 3kT. They haven't been checked against measurements, and aren't rates of growth or etching.", "tables": [{"of": "From the surface before the step over the saddle.", "rates": [{"celsius": 400, "log10_per_second": {"r²SCAN+rVV10": 1.0, "CCSD(T) on a cluster": -0.2, "HSE06-D3(BJ)": 1.1, "rev-vdW-DF2": 3.3, "RPBE": 3.1, "ωB97M-V on a cluster": -0.3}, "spread_in_decades": 3.6}, {"celsius": 600, "log10_per_second": {"r²SCAN+rVV10": 4.0, "CCSD(T) on a cluster": 3.0, "HSE06-D3(BJ)": 4.1, "rev-vdW-DF2": 5.8, "RPBE": 5.6, "ωB97M-V on a cluster": 3.0}, "spread_in_decades": 2.8}, {"celsius": 800, "log10_per_second": {"r²SCAN+rVV10": 5.9, "CCSD(T) on a cluster": 5.1, "HSE06-D3(BJ)": 5.9, "rev-vdW-DF2": 7.3, "RPBE": 7.2, "ωB97M-V on a cluster": 5.0}, "spread_in_decades": 2.3}, {"celsius": 1000, "log10_per_second": {"r²SCAN+rVV10": 7.2, "CCSD(T) on a cluster": 6.5, "HSE06-D3(BJ)": 7.2, "rev-vdW-DF2": 8.4, "RPBE": 8.3, "ωB97M-V on a cluster": 6.4}, "spread_in_decades": 2.0}]}]}, "notes": ["Where two minima follow each other on the path, the saddle between them wasn't located. They can differ in conformation or in bonding.", "HSE06-D3(BJ)'s exact exchange is on VASP's coarser grid (PRECFOCK = Fast). "], "states": {"about": "All of these are r²SCAN+rVV10's, unless a key names another method. An atom's number is its place in the cell, and a bonded neighbour is any atom within about 1.3 times the sum of the covalent radii, which at a saddle can be a mere contact. Energies count from the surface before the step, with any arriving gas far away. An imaginary wavenumber is from DFT's curvature along a direction that the optimiser's model gave, so its size is roughly a lower limit. Stiff vibrations are the harmonic ones above 1300 cm⁻¹, of the atoms around the reacting bonds alone. A slab's gap and edges are those of the whole thin slab at its k-points, surface states and underside included, so they aren't the material's own. Those points omit Γ, so they can overstate even the slab's gap, and serve only to compare states. Where a molecule has no bound empty level, its LUMO is a state of its box. The dipole is the whole cell's, and is positive where its positive end is on top. Bader's charges are left out where their basins were doubtful, and on a slab with covalent bonds between like atoms, where their signs can mislead. Hirshfeld's are on another scale, and are usually several times smaller. ", "in_order": [{"state": "the surface before the step", "is": "a minimum", "energy_eV": 0.0, "lengths_Å": {"H161–H159": 5.71, "Sn160–H161": 1.71, "Ge12–H159": 1.54}, "stiff_vibrations_per_cm": [1904, 1914, 1918, 2054], "bonded_neighbours_Å": {"Ge12": "H159 1.54, Si24 2.39, Si28 2.39, Ge11 2.50", "H159": "Ge12 1.54", "Sn160": "H161 1.71, H162 1.71, H163 1.71, Ge11 2.61", "H161": "Sn160 1.71"}, "hirshfeld_charges_e": {"Ge12": 0.06, "H159": -0.06, "Sn160": 0.29, "H161": -0.09}, "gap_eV": {"r²SCAN+rVV10": 1.99, "HSE06-D3(BJ)": 2.42}, "band_edges_from_the_vacuum_eV": {"r²SCAN+rVV10": {"highest_filled": -5.38, "lowest_empty": -3.4}, "HSE06-D3(BJ)": {"highest_filled": -5.62, "lowest_empty": -3.2}}, "dipole_e_Å": 0.2}, {"state": "the path's start", "is": "a minimum", "energy_eV": -0.01, "lengths_Å": {"H161–H159": 3.74, "Sn160–H161": 1.71, "Ge12–H159": 1.54}}, {"state": "intermediate 1", "is": "a minimum", "energy_eV": -0.01, "lengths_Å": {"H161–H159": 3.65, "Sn160–H161": 1.71, "Ge12–H159": 1.54}}, {"state": "the saddle", "is": "a saddle", "energy_eV": 1.72, "lengths_Å": {"H161–H159": 0.78, "Sn160–H161": 2.39, "Ge12–H159": 2.62}, "angles_deg": {"Sn160–H161–H159": 100, "Ge12–H159–H161": 166}, "stiff_vibrations_per_cm": [1860, 1882, 3723], "bonded_neighbours_Å": {"Ge12": "Si24 2.46, Si28 2.46, Ge11 2.60", "H159": "H161 0.78", "Sn160": "H163 1.72, H162 1.72, Ge11 2.57", "H161": "H159 0.78"}, "hirshfeld_charges_e": {"Ge12": -0.05, "H159": 0.0, "Sn160": 0.43, "H161": -0.01}, "gap_eV": {"r²SCAN+rVV10": 1.09, "HSE06-D3(BJ)": 1.47}, "dipole_e_Å": 0.59}, {"state": "the path's end", "is": "a minimum", "energy_eV": 1.67, "lengths_Å": {"H161–H159": 0.75, "Sn160–H161": 2.71, "Ge12–H159": 3.83}, "stiff_vibrations_per_cm": [1856, 1879, 4219], "bonded_neighbours_Å": {"Ge12": "Si24 2.48, Si28 2.48, Ge11 2.64", "H159": "H161 0.75", "Sn160": "H162 1.72, H163 1.72, Ge11 2.58", "H161": "H159 0.75"}, "hirshfeld_charges_e": {"Ge12": -0.05, "H159": 0.02, "Sn160": 0.42, "H161": 0.02}, "gap_eV": {"r²SCAN+rVV10": 0.94, "HSE06-D3(BJ)": 1.33}, "dipole_e_Å": 0.6}, {"state": "the surface after the step", "is": "a minimum", "stiff_vibrations_per_cm": [1856, 1881], "bonded_neighbours_Å": {"Ge12": "Si24 2.48, Si28 2.48, Ge11 2.65", "Sn160": "H162 1.72, H163 1.72, Ge11 2.56"}, "hirshfeld_charges_e": {"Ge12": -0.04, "Sn160": 0.41}, "gap_eV": {"r²SCAN+rVV10": 0.73, "HSE06-D3(BJ)": 1.08}, "band_edges_from_the_vacuum_eV": {"r²SCAN+rVV10": {"highest_filled": -5.01, "lowest_empty": -4.28}, "HSE06-D3(BJ)": {"highest_filled": -5.18, "lowest_empty": -4.09}}, "dipole_e_Å": 0.44}, {"state": "the leaving gas", "is": "a molecule of H₂", "lengths_Å": {"H161–H159": 0.74}, "stiff_vibrations_per_cm": [4379], "bonded_neighbours_Å": {"H159": "H161 0.74", "H161": "H159 0.74"}, "hirshfeld_charges_e": {"H159": 0.0, "H161": 0.0}, "homo_lumo_gap_eV": {"r²SCAN+rVV10": 10.86, "HSE06-D3(BJ)": 11.46}}]}, "structures": {"about": "Positions in Å of the reacting groups and the atoms that hold them, with the vacuum along +z. The slab is periodic in its plane, so two bonded atoms may be printed a cell apart. The minima and saddles are r²SCAN+rVV10's.", "the path's start": "Ge11 8.33 7.69 15.03; Ge12 10.83 7.69 15.02; Si24 11.42 5.74 13.76; Si28 11.43 9.63 13.76; H159 11.38 7.69 16.46; Sn160 7.24 7.89 17.39; H161 8.36 8.54 18.50; H162 5.91 8.96 17.29; H163 6.69 6.38 17.98", "the saddle": "Ge11 8.44 7.69 14.87; Ge12 10.99 7.69 15.38; Si24 11.41 5.83 13.82; Si28 11.41 9.54 13.82; H159 9.87 7.68 17.75; Sn160 7.30 7.68 17.17; H161 9.38 7.68 18.35; H162 6.86 9.05 18.12; H163 6.86 6.30 18.11", "the path's end": "Ge11 8.45 7.69 14.90; Ge12 11.03 7.69 15.45; Si24 11.40 5.85 13.83; Si28 11.40 9.52 13.83; H159 8.73 7.69 18.52; Sn160 6.71 7.69 16.81; H161 8.21 7.67 19.06; H162 6.03 9.06 17.60; H163 6.03 6.31 17.59"}, "notes_on_the_results": {"doubts": ["On this path the group's Sn atom doesn't bond to the site that has lost its H. So the path's reaction energy, and any reverse barrier, are those of a form that lies well above the lowest product.", "This path's product lies 0.9 eV above the lowest that was found in r²SCAN+rVV10, so the rise to it is this path's alone, and the step's may be far lower."]}, "run_times": ["relaxations with the learned potential PET-MAD and D3(BJ) (163 atoms): 61 s on 8 vCPUs (AMD EPYC).", "search for the step's paths with the learned potential PET-MAD and D3(BJ) (163 atoms): 4,249 s on 16 vCPUs (AMD EPYC).", "search for the lowest product with the learned potential PET-MAD and D3(BJ) (163 atoms): 356 s on 16 vCPUs (AMD EPYC).", "single points of a molecule or a capped cluster in HSE06-D3(BJ), ωB97M-V, r²SCAN+rVV10, in a triple-zeta basis, in PySCF, 5 runs (2 to 17 atoms): 4 to 164 s each on 8 vCPUs (AMD EPYC).", "CCSD(T) of a molecule or a capped cluster in a triple-zeta basis, with MP2 in a quadruple-zeta one, in PySCF, 4 runs (15 to 17 atoms): 315 to 871 s each on 16 vCPUs (AMD EPYC, Intel Xeon).", "CCSD(T) of a molecule or a capped cluster in a triple-zeta basis, with MP2 in a quadruple-zeta one, in PySCF (2 atoms): 4 s on 8 vCPUs (AMD EPYC)."]}